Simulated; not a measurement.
{"title": "The residual resistivity of LiAl (B32) with vacancies on sites of Li, 6.2 for each 100 of all its sites, which is 12% of its Li sites", "composition, at.%": {"Li": 46.7, "Al": 53.3}, "the perfect crystal": "LiAl (B32), Fd-3m (227)", "series": ["The residual resistivity of LiAl (B32) with vacancies on sites of Li", "The residual resistivity of LiAl (B32) with defects, about 6 for each 100 of all the crystal's sites", "The residual resistivity of aluminides with vacancies on sites of the other element, about 6 for each 100 of all the crystal's sites"], "method": "The Kubo–Greenwood formula, summed by our own script on the levels and velocities of plane-wave PAW DFT in VASP 6.6.1, in r²SCAN, PBEsol and LDA, all on structures that PBEsol relaxed at 400 eV on 2×2×2 k-points. Each method has one self-consistent run on each cell, on 8 other inequivalent k-points, at 400 eV, with a Gaussian smearing of 0.1 eV and the PBE PAW datasets Li and Al. The runs have no spin, and no moments were tried. A periodic cell conducts perfectly by itself, so each one's conductivity, as a mean over directions, was summed with an added scattering rate η of 0.1 to 0.5 eV (a Lorentzian's half width), and fitted to 1/(ρ + aη) + cη. The result is the cells' mean ρ, and the extrapolation is our own. The atoms are at rest, so it leaves out phonons, as well as grain boundaries, surfaces, spin–orbit coupling and localisation beyond the cell.", "structures found by": "Three supercells of different shapes each had 96 Li and 96 Al sites. In each, 12 random Li atoms were taken out. Each cell was shaken and relaxed on the learned potential PET-MAD, and PBEsol then relaxed its atoms and its cell. The disorder is frozen in, and wasn't annealed. We didn't calculate whether the crystal would hold so much, or would hold it in this form, so a real film may instead have other defects, clusters or a second phase.", "our tests": "We compared about 680 of our results with about 3 defects for each 100 sites, in PBEsol, with the dilute limit by another method and program, which they needn't match exactly. In hosts with ample carriers, about 530 defects with no spin gave a median of 0.99 times that limit, with four fifths between 0.78 and 1.22 times, and all between 0.3 and 2.5. Another 70 weak scatterers, whose limit is under 5 µΩ·cm, gave 0.8 to 2.3 times, and 34 that were run with spin 0.2 to 1.9. In semimetals and other hosts with few carriers, 46 gave 0.1 to 3.3 times. That leaves out the cases that we call unresolved and ten whose guests lay in another place, and no larger amount was compared. The functionals share these errors, so their spread is no bound on them.", "lab check": "This method narrowly passed its lab check on crystals. r²SCAN (or PBEsol, for three with moments) was off by a factor of 1.32 on average, where our limit for passing is 1.35, against the measured residual resistivities of 21 crystals with 2 to 26% of vacancies or solutes. It gave 0.6 to 1.3 times the measured value, but 3.5 times for one nitride whose perfect crystal is unstable. It put in the right order all ten pairs that differ only in amount, and whose measured values differ by over 20%. None had interstitials or exchanged atoms, and none was of NiAl, TiN, Ru, Mo, Rh or Ir.", "doubts": ["Some of these results are doubtful; see the notes after them."], "the methods' range, as % of their mean": 2, "each element's rough share of the states at the Fermi level within the atoms' spheres, in r²SCAN, %": {"Li": 7, "Al": 93}, "the first cell": {"vectors, Å": [[9.437, 9.42, -0.001], [-9.424, 9.408, -6.28], [-6.289, 6.277, 12.578]], "atoms, Å": [["Li", -4.69, 14.16, -1.58], ["Li", -6.32, 12.54, -3.17], ["Li", -1.5, 17.38, -1.68], ["Li", -3.0, 15.58, -3.27], ["Li", -8.0, 10.95, -1.58], ["Li", 1.64, 10.99, 1.59], ["Li", 0.01, 9.41, 0.01], ["Li", 3.27, 12.68, 0.12], ["Li", -1.61, 7.82, 1.62], ["Li", -3.24, 6.12, 0.14], ["Li", 1.64, 7.86, 4.75], ["Li", 0.02, 6.24, 3.17], ["Li", 3.27, 9.54, 3.28], ["Li", -1.52, 4.59, 4.87], ["Li", 6.21, 12.53, 3.16], ["Li", -6.19, 15.78, 0.11], ["Li", -11.04, 11.12, 1.57], ["Li", -3.26, 18.87, -0.03], ["Li", -7.93, 14.04, 1.49], ["Li", -1.59, 14.17, 1.59], ["Li", -3.14, 12.54, 0.01], ["Li", 1.59, 17.24, 1.57], ["Li", 0.01, 15.74, -0.02], ["Li", -4.71, 10.98, 1.57], ["Li", -6.31, 9.44, -0.04], ["Li", -1.57, 10.99, 4.71], ["Li", -3.16, 9.4, 3.2], ["Li", 1.65, 14.11, 4.71], ["Li", 0.0, 12.56, 3.16], ["Li", -4.8, 7.88, 4.83], ["Li", -6.17, 6.19, 3.03], ["Li", 1.53, 11.08, 7.93], ["Li", -0.02, 9.42, 6.3], ["Li", 3.29, 12.55, 6.33], ["Li", -1.61, 7.81, 7.88], ["Li", -3.25, 6.15, 6.44], ["Li", -7.94, 17.38, 4.82], ["Li", -9.44, 15.67, 3.15], ["Li", -4.62, 20.5, 4.62], ["Li", -6.2, 18.76, 3.06], ["Li", -11.15, 14.0, 4.58], ["Li", -4.7, 14.17, 4.68], ["Li", -6.32, 12.51, 3.15], ["Li", -1.61, 17.23, 4.69], ["Li", -3.28, 15.84, 3.01], ["Li", -7.72, 10.86, 4.85], ["Li", -9.41, 9.45, 3.16], ["Li", -1.44, 14.0, 8.02], ["Li", -3.14, 12.55, 6.32], ["Li", -7.72, 7.95, 7.71], ["Li", 0.02, 15.68, 6.29], ["Li", -4.82, 10.87, 7.74], ["Li", -1.38, 10.98, 11.04], ["Li", -3.15, 9.45, 9.46], ["Li", 1.46, 13.96, 10.85], ["Li", -4.82, 7.91, 11.09], ["Li", 3.21, 15.62, 9.36], ["Li", 1.44, 17.39, -4.58], ["Li", -6.39, 21.91, 6.36], ["Li", -4.58, 11.1, -4.82], ["Li", -12.59, 15.69, 6.29], ["Li", -4.74, 17.3, 7.85], ["Li", -6.3, 15.69, 6.3], ["Li", -11.0, 10.99, 7.89], ["Li", -3.13, 18.86, 6.27], ["Li", -7.87, 14.11, 7.87], ["Li", -9.44, 12.54, 6.23], ["Li", 1.57, 7.85, -1.59], ["Li", -6.3, 12.49, 9.44], ["Li", 4.74, 11.01, -1.54], ["Li", -3.1, 15.68, 9.45], ["Li", -1.48, 4.59, -1.4], ["Li", -9.36, 9.39, 9.43], ["Li", 4.74, 7.86, 1.62], ["Li", 3.16, 6.26, -0.01], ["Li", -1.44, 1.53, 1.6], ["Li", 6.34, 9.38, -0.04], ["Li", 1.47, 4.6, 1.45], ["Li", -1.56, 11.02, -1.58], ["Li", -3.13, 9.44, -3.16], ["Li", 1.57, 14.11, -1.56], ["Li", -0.13, 12.67, -3.26], ["Li", -4.69, 7.82, -1.57], ["Li", -6.31, 6.31, -3.14], ["Al", -7.96, 10.98, -4.75], ["Al", 3.13, 15.61, 12.5], ["Al", -4.67, 14.06, -4.78], ["Al", -3.14, 9.4, 12.56], ["Al", -1.52, 17.38, -4.61], ["Al", -3.03, 15.66, -6.17], ["Al", -1.58, 7.83, -1.55], ["Al", -9.37, 12.5, 9.44], ["Al", 1.57, 11.02, -1.57], ["Al", -0.03, 9.44, -3.15], ["Al", -4.7, 4.7, -1.61], ["Al", -3.13, 18.83, 9.43], ["Al", -1.5, 4.64, 1.55], ["Al", 6.24, 12.58, 0.08], ["Al", 1.62, 7.88, 1.61], ["Al", 0.01, 6.33, 0.04], ["Al", 4.71, 10.93, 1.52], ["Al", 3.17, 9.38, -0.05], ["Al", -7.88, 14.09, -1.48], ["Al", -9.41, 12.57, -3.11], ["Al", -4.7, 17.19, -1.65], ["Al", -6.31, 15.61, -3.17], ["Al", -10.92, 11.01, -1.54], ["Al", 6.23, 9.53, 3.22], ["Al", -4.67, 11.01, -1.6], ["Al", -6.25, 9.47, -3.16], ["Al", -1.58, 14.14, -1.5], ["Al", -3.07, 12.62, -3.17], ["Al", 1.53, 17.31, -1.63], ["Al", -0.04, 15.62, -3.17], ["Al", -4.7, 7.88, 1.55], ["Al", 3.18, 15.67, 0.02], ["Al", -1.57, 10.97, 1.6], ["Al", -3.13, 9.43, 0.0], ["Al", 1.55, 14.12, 1.59], ["Al", 0.0, 12.55, 0.04], ["Al", -1.61, 7.79, 4.73], ["Al", -3.17, 6.2, 3.12], ["Al", 1.59, 11.0, 4.74], ["Al", 0.01, 9.41, 3.18], ["Al", -4.72, 4.73, 4.71], ["Al", 3.24, 12.55, 3.14], ["Al", -11.01, 14.0, 1.59], ["Al", 6.18, 12.55, 6.26], ["Al", -7.87, 17.28, 1.54], ["Al", -0.02, 6.29, 6.32], ["Al", -4.63, 20.47, 1.67], ["Al", -6.17, 18.85, 0.04], ["Al", -7.91, 11.03, 1.51], ["Al", 0.0, 18.82, 0.04], ["Al", -4.72, 14.08, 1.58], ["Al", -6.26, 12.53, -0.02], ["Al", -1.54, 17.27, 1.57], ["Al", -3.17, 15.77, 0.04], ["Al", -4.76, 10.93, 4.77], ["Al", -6.29, 9.43, 3.1], ["Al", -1.61, 14.16, 4.68], ["Al", -3.17, 12.53, 3.17], ["Al", -7.76, 7.84, 4.76], ["Al", 0.03, 15.71, 3.17], ["Al", -4.77, 7.93, 7.81], ["Al", 3.2, 15.58, 6.39], ["Al", -1.52, 11.04, 7.91], ["Al", -3.09, 9.43, 6.3], ["Al", 1.5, 14.06, 7.89], ["Al", -0.02, 12.57, 6.23], ["Al", -10.98, 17.28, 4.73], ["Al", -3.22, 6.27, 9.39], ["Al", -7.91, 20.42, 4.64], ["Al", 0.0, 9.38, 9.38], ["Al", -4.66, 23.46, 4.69], ["Al", 3.21, 12.61, 9.37], ["Al", -7.82, 14.14, 4.7], ["Al", -9.37, 12.51, 3.21], ["Al", -4.72, 17.27, 4.78], ["Al", -6.28, 15.75, 3.11], ["Al", -1.66, 20.44, 4.65], ["Al", -3.18, 18.75, 3.1], ["Al", -7.81, 10.93, 7.78], ["Al", -0.06, 18.84, 6.24], ["Al", -4.72, 14.12, 7.9], ["Al", -6.27, 12.61, 6.29], ["Al", -1.56, 17.27, 7.86], ["Al", -3.13, 15.66, 6.35], ["Al", -4.79, 10.93, 11.09], ["Al", -6.3, 9.43, 9.44], ["Al", -1.48, 14.04, 10.95], ["Al", -3.19, 12.48, 9.47], ["Al", -7.8, 7.9, 11.07], ["Al", 0.05, 15.78, 9.43], ["Al", -10.97, 14.11, 7.89], ["Al", -12.59, 12.58, 6.37], ["Al", -7.92, 17.3, 7.77], ["Al", -9.46, 15.62, 6.25], ["Al", -4.68, 20.4, 7.87], ["Al", -6.32, 18.94, 6.31]]}, "notes_on_the_results": {"doubts": ["In PBEsol and LDA the cells differ so much that the value is over 15% unsure.", "In r²SCAN, PBEsol and LDA a higher range of η moves the value by over 20%.", "In r²SCAN, PBEsol and LDA the cells have so few levels near the Fermi level that the extrapolation is doubtful.", "The perfect crystal should give zero, but gives 5.0 µΩ·cm in r²SCAN, 4.2 µΩ·cm in PBEsol and 4.2 µΩ·cm in LDA, as the fit can take low transitions between a crystal's own bands for scattering. So the method may not resolve this value, which could be much too high."]}, "run_times": ["relaxations with the learned potential PET-MAD, and not DFT, 4 runs (180 to 192 atoms): 31 to 37 s each on 4 vCPUs (AMD EPYC).", "PBEsol relaxation, in VASP, 4 runs (180 to 192 atoms): 100 to 375 s each on 32 vCPUs (AMD EPYC, Intel Xeon).", "r²SCAN single point with optical matrix elements, in VASP, 6 runs (180 to 192 atoms): 396 to 714 s each on 32 vCPUs (AMD EPYC).", "PBEsol single point with optical matrix elements, in VASP, 6 runs (180 to 192 atoms): 290 to 557 s each on 32 vCPUs (AMD EPYC, Intel Xeon).", "LDA single point with optical matrix elements, in VASP, 6 runs (180 to 192 atoms): 243 to 367 s each on 32 vCPUs (AMD EPYC, Intel Xeon)."]}